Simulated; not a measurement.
{"formula": "BaAg2F8", "space_group": "I422", "property": "elastic stiffness", "method": {"name": "r²SCAN, from the stresses under small strains with the atoms relaxed, at 0 K", "program": "dft", "known_error": "In our tests of r²SCAN on semiconductors and insulators without moments, the bulk modulus was typically 6% from the measured one (167 crystals), and the shear modulus 4%, mostly too high (57)."}, "notes": ["The remaining notes are on the crystal's structure and ground state.", "In our tests on oxides and fluorides of Cu or Ag that is beyond divalent, the gap in r²SCAN was typically 45 to 65% narrower than HSE06's, which may itself be too wide."], "caution": "Some of these results are doubtful; see the notes after them.", "structure": {"cell": {"a": 5.654, "c": 12.135}, "sites": [["Ag", "4d", 0, 0.5, 0.25], ["Ba", "2a", 0, 0, 0], ["F", "16k", 0.1694, 0.3248, 0.8603]], "relaxed_in": "r²SCAN", "starting_structure": "a calculated one, made by putting other elements into a structure from the Materials Project or the Crystallography Open Database and relaxing it with the learned potential PET-OMat"}, "values": {"bulk_modulus_GPa": null, "shear_modulus_GPa": null, "young_modulus_GPa": null, "poisson_ratio": null, "elastically_stable": null, "elastic_constants_GPa": null, "density_g_per_cm3": 4.32}, "ground_state": {"method": "r²SCAN", "program": "dft", "energy_above_hull_meV_per_atom": 18, "magnetic_order": "none"}, "notes_on_the_results": {"notes": ["A strain of about 1% moves atoms by up to 0.21 Å, too far for the stresses to be taken as linear in it, so there are no reliable elastic constants. The crystal is very soft along that motion, or unstable. Atoms of the site F move furthest, one of them roughly along [1−1−1], under the strain ε₂ = +1%, ε₅ = −1.5% (x along a and y in the plane of a and b).", "A linear fit to the stresses all the same gives, in GPa, C₁₁ = 32.7, C₁₂ = 23.3, C₁₃ = 22.7, C₃₃ = 64.1, C₄₄ = −6.0, C₆₆ = 14.0 (atoms relaxed under strains of about 1%, x along a and y in the plane of a and b). By those the crystal would be mechanically unstable, but such a fit can't show that it is. These numbers may be far off, and don't count as results.", "The remaining notes are on the crystal's structure and ground state.", "The crystal lies 18 meV per atom above another structure of this formula, one built by analogy with a form of BaAu₂F₈, in space group I-4."]}, "run_times": {"this_property": ["r²SCAN relaxation in a fixed cell for the elastic constants, 4 runs (11 atoms, 5×5×5 k-mesh): from 13 s (4 steps) to 26 s (7 steps) on 16 vCPUs (AMD EPYC), summing to 73 s."]}}